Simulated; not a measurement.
{"formula": "Ti9Cr4Co", "space_group": "P6_3/mmc", "property": "relaxed structure and formation energy", "method": {"name": "r²SCAN", "program": "dft", "known_error": "On magnetic metals in our tests, it missed measured formation enthalpies by 0.08 eV per atom and volumes by 2% on average. Its competing phases and elements may have used any of our builds. Put on one zero, their energies agreed within 0.13 meV per atom in nine of ten, but about one magnetic run in fifty ended in another state."}, "notes": ["A learned potential took the relaxation's first steps, and DFT finished it. No distortion of lower symmetry was looked for, except any that an order of spins or orbitals brings, so the crystal may be unstable against one.", "The hull is built from a list of measured and predicted phases of these elements, in the same method. Most of those were relaxed by a learned potential and then loosely by DFT, which in a few left the potential's cell as it was.", "In our tests the cohesive energies of 22 transition metals missed by 0.4 eV per atom on average, and a compound carries its elements' errors in proportion.", "The states at the Fermi level are averaged over about 0.1 eV.", "A label such as Ti1 counts that element's sites, in the structure's order.", "Our list of phases has no other structure of this formula, so none was compared.", "r²SCAN puts the magnetic metals Cr, Fe and Co too low in energy beside many of their compounds, so one that has been made can seem unstable, most of all where that element is among its competing phases. In our tests, the formation energies of CoSb, Co₂P, Zr₂Co, HfCo₂, FeGe, FeSi and Cr₃Si lay about 0.1 to 0.2 eV per atom above measured ones, but those of Pt's alloys with Cr or Fe (CrPt₃, FePt, FePt₃ and Fe₃Pt) lay about as far below.", "r²SCAN can give a metal moments that are too large, or that the real one lacks, and can choose the wrong order."], "structure": {"cell": {"a": 8.125, "c": 7.674}, "sites": [["Ti", "6h", 0.5413, 0.0826, 0.25], ["Ti", "12k", 0.2011, 0.4022, 0.0586], ["Cr", "2a", 0, 0, 0], ["Cr", "6h", 0.8866, 0.7732, 0.25], ["Co", "2c", "1/3", "2/3", 0.25]], "relaxed_in": "r²SCAN", "before_relaxation": {"source": "a guess, made by putting other elements into a known structure and scaling its cell", "space_group": "P6_3/mmc", "cell": {"a": 8.16, "c": 7.888}, "sites": [["Ti", "6h", 0.5421, 0.0842, 0.25], ["Ti", "12k", 0.2021, 0.4042, 0.0592], ["Cr", "2a", 0, 0, 0], ["Cr", "6h", 0.8887, 0.7774, 0.25], ["Co", "2c", "1/3", "2/3", 0.25]]}}, "values": {"formation_energy_eV_per_atom": 0.01, "energy_above_hull_meV_per_atom": 68, "cohesive_energy_eV_per_atom": 4.34, "band_gap_eV": 0.0, "states_at_fermi_level_per_eV_per_atom": 0.94, "unenhanced_sommerfeld_coefficient_mJ_per_K2_per_mol_of_atoms": 2.21, "density_g_per_cm3": 5.28, "volume_Å3_per_atom": 15.67, "magnetic_order": "ferrimagnetic", "kind_of_order_is_decided_in_this_method": true, "net_moment_μB_per_formula_unit": 2.42, "dimensions_of_bonding": 3, "is_polar": false, "nearest_neighbours_Å": {"Ti–Co": 2.37, "Cr–Cr": 2.5, "Ti–Cr": 2.67}, "neighbours": {"Ti1": "2 Cr at 2.69 Å, 1 Co at 2.93 Å and 10 Ti (4 at 2.96, 4 at 2.98 and 2 at 3.06 Å)", "Ti2": "1 Co at 2.37 Å, 4 Cr (1 at 2.67, 2 at 2.86 and 1 at 2.87 Å) and 9 Ti at 2.94 to 3.22 Å", "Cr1": "6 Cr at 2.50 Å and 6 Ti at 2.87 Å [icosahedron]", "Cr2": "4 Cr (2 at 2.50 and 2 at 2.76 Å) and 8 Ti (2 at 2.67, 2 at 2.69 and 4 at 2.86 Å) [icosahedron]", "Co": "9 Ti (6 at 2.37 and 3 at 2.93 Å)"}, "lowest_mixture_of_other_formulas": [{"formula": "Ti", "share_of_atoms": 0.571}, {"formula": "Cr", "share_of_atoms": 0.286}, {"formula": "TiCo", "space_group": "Pm-3m", "share_of_atoms": 0.143, "formation_energy_eV_per_atom": -0.408, "structure_is_from": "the Materials Project"}], "energy_above_that_mixture_meV_per_atom": 68}, "notes_on_the_results": {"notes": ["The formation energy is relative to ω-Ti (lower in r²SCAN than its usual form), antiferromagnetic bcc Cr and ferromagnetic fcc Co (lower in r²SCAN than its usual form)."]}, "run_times": {"relaxation_and_ground_state": ["The learned potential PET-OMat, first guess at the structure, which DFT may not use (28 atoms): 13 s on 4 vCPUs (AMD EPYC).", "r²SCAN single point (28 atoms, 3×3×3 k-mesh, spin-polarised): 2.3 min on 4 vCPUs (Intel Xeon).", "r²SCAN single point, 5 runs (28 atoms, 5×5×5 k-mesh, spin-polarised, light settings): 90 s to 11 min each on 16 vCPUs (Intel Xeon), summing to 30 min.", "r²SCAN relaxation, 3 runs (28 atoms, 5×5×5 k-mesh): from 27 s (6 steps) to 4.0 min (spin-polarised, 8 steps) on 16 vCPUs, summing to 5.0 min.", "r²SCAN single point (28 atoms, 5×5×5 k-mesh, light settings): 25 s on 4 vCPUs (Intel Xeon).", "r²SCAN single point, 76 runs (spin-polarised): from 11 s to 7.2 min (both of those: 28 atoms, 5×5×5 k-mesh, light settings) on 16 vCPUs, summing to 2.9 h.", "r²SCAN single point with band energies (28 atoms, 252 k-points, bands at 68 k-points, spin-polarised): 85 s on 16 vCPUs (Intel Xeon).", "Together these used 57 vCPU-hours."]}}